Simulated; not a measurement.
{"formula": "LaCuAsF", "space_group": "P4/nmm", "property": "optical response and colour of a metal", "method": {"name": "r²SCAN", "program": "dft", "known_error": "In our tests on 21 metals, its reflectance near 633 nm missed the measured one by 4 percentage points in the median, but by 19 to 28 in copper, TiN and AuAl₂, and in an earlier test by 38 in VN."}, "notes": ["The spectrum is that of independent particles, without local fields or spin–orbit coupling. The free electrons' damping isn't calculated, but taken as 0.1 eV. The transitions between bands are smeared by 0.1 eV, and their lifetimes, which would smooth peaks and dips, are left out.", "A reflectance is a flat surface's at normal incidence, and the colour is that of its mirror reflection in daylight. They and ε are means over polarisations. The film is free-standing and has that mean ε, and the sunlight is AM1.5G. The sphere is far smaller than the wavelength, and a value for a range is a mean over photon energy.", "r²SCAN puts the filled d bands of Cu too high, so any transitions from them begin too low, in a true metal by some tenths of an eV. r²SCAN misplaces the f levels of La, so the transitions from or to them are unreliable.", "The remaining notes are on the crystal's structure and ground state.", "r²SCAN puts Cu's and Ag's filled d levels too high, so such a compound's gap is typically 0.6 to 1.1 eV too narrow, and can close."], "caution": "Some of these results are doubtful; see the notes after them.", "values": {"unscreened_plasma_energy_of_free_electrons_eV": null, "polarisation_of_plasmon_and_onset": "none, as they are those of the mean ε", "lowest_plasmon_eV": null, "interband_onset_eV": null, "reflectance_percent": {"450 nm": 49, "550 nm": 42, "633 nm": 41, "650 nm": 42}, "permittivity_at_633_nm": {"ε1": 16, "ε2": 10}, "interband_ε2": {"0.5 eV": 7.0, "0.75 eV": 4.5, "1 eV": 3.2, "1.25 eV": 2.5, "1.5 eV": 2.1, "2 eV": 9.8, "3 eV": 12, "5 eV": 5.8}, "colour_CIELAB": {"L*": 71, "a*": 0, "b*": -6, "C*": 6}, "sunlight_absorbed_by_an_opaque_piece_percent": 63, "daylight_through_a_10_nm_film_percent": 31, "width_of_hyperbolic_range_eV": 0.0, "absorption_of_a_small_sphere_in_water_um2_per_um3": {"400 to 700 nm": 10, "700 to 1350 nm": 1.3}, "mean_interband_ε2_from_800_to_2500_nm": 3.5}, "structure": {"origin_choice": 2, "cell": {"a": 4.024, "c": 8.615}, "sites": [["La", "2c", 0.25, 0.25, 0.3124], ["Cu", "2a", 0.75, 0.25, 0], ["As", "2c", 0.25, 0.25, 0.829], ["F", "2b", 0.75, 0.25, 0.5]], "relaxed_in": "r²SCAN", "starting_structure": "a calculated one from the Alexandria database"}, "ground_state": {"method": "r²SCAN", "program": "dft", "energy_above_hull_meV_per_atom": 0, "magnetic_order": "none"}, "notes_on_the_results": {"notes": ["In this method it is a semimetal, whose few free carriers depend on how the Fermi level is smeared. Their plasma energy comes out about 0.5 eV (0.6 across c and 0.2 along c), which is too rough to count as a value, and the plasmon gets none either.", "Up to 8 eV, the mean ε₂ of the transitions between bands has local peaks of 19 at 2.7 eV, 11 at 3.8 eV and 8.0 at 5.6 eV. It is already over 1 at 0.3 eV, the lowest energy that is looked at, so no onset is given.", "At 633 nm, depending on the polarisation, it reflects 42% across c and 38% along c, a contrast of 4 points.", "Between 0.5 and 5 eV, a small sphere of it in water absorbs with its most prominent peak at 3.15 eV, where its cross-section for each volume is 30 μm² per μm³ and ε is 1.5 + 7.9i for the polarisation that absorbs most. By 5 eV that cross-section has risen further, to 44. The sphere's plasmon needs ε₁ near −3.5 and a small ε₂.", "From 7.47 eV to 8 eV, the highest that is looked at, ε₁ is negative for one polarisation and positive for another, and that is the widest of several such stretches. But to count as hyperbolic it has to be larger in size than ε₂ in both, and no such range is 0.05 eV wide. Within that stretch it comes nearest at 7.99 eV, where ε is −0.93 + 5.0i across c and 0.98 + 3.7i along c."]}, "run_times": {"this_property": ["r²SCAN single point with independent-particle optics (8 atoms, 432 k-points, 119 bands, k·p interpolation between the k-points): 57 s on 4 vCPUs (AMD EPYC)."]}}